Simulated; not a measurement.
{"material": "amorphous Ge₂₆As₁₉Sn₅Te₅₀", "nominal_atomic_percent": {"As": 19.0, "Ge": 26.0, "Sn": 5.0, "Te": 50.0}, "how_its_cells_were_made": "A learned potential (a NEP) cooled 6 melts of about 100 atoms (starting temperature 1200 K) at 0.7 K/ps, under 0.3 GPa, and another, PET-MAD, annealed them. VASP, in r²SCAN+rVV10 without spin, then relaxed each glass's atoms and volume at 0 K. The melts were cooled under a load, which was chosen to bring six trial glasses near their measured densities. So fast a quench leaves more disorder than a real glass has, and the composition may really crystallise or unmix.", "cell": "Number 3 of 6. One cell's values scatter about the glass's.", "atoms_in_the_cell": {"As": 18, "Ge": 25, "Sn": 5, "Te": 48}, "structure": {"method": "A learned potential's quench, last relaxed in r²SCAN+rVV10 by our DFT code.", "cubic_cell_side_angstrom": 14.538, "positions_angstrom": {"As": [[10.27, 6.19, 6.12], [8.6, 14.39, 11.63], [7.14, 8.77, 5.18], [4.43, 3.77, 10.77], [1.5, 5.7, 11.01], [3.89, 3.11, 13.07], [12.37, 5.97, 2.54], [6.93, 14.45, 14.46], [6.5, 2.74, 8.19], [12.28, 3.2, 7.71], [6.79, 3.06, 10.64], [3.16, 9.54, 6.48], [10.34, 11.95, 14.35], [6.48, 6.45, 12.91], [4.83, 5.25, 1.78], [3.78, 2.91, 4.92], [14.49, 1.05, 9.81], [9.36, 1.95, 5.63]], "Ge": [[1.89, 9.1, 12.76], [11.52, 0.49, 5.36], [0.5, 9.99, 8.38], [9.49, 3.17, 1.66], [8.83, 1.98, 8.02], [12.25, 13.39, 13.81], [8.08, 7.44, 1.5], [5.91, 13.95, 2.17], [14.3, 13.16, 6.32], [9.06, 12.06, 12.22], [10.98, 3.85, 5.73], [5.67, 10.43, 3.93], [5.35, 8.4, 6.88], [10.32, 6.6, 3.73], [1.93, 4.62, 13.26], [14.13, 7.25, 11.63], [7.13, 11.63, 8.17], [2.87, 6.33, 5.51], [13.92, 13.69, 2.94], [4.87, 11.7, 12.51], [10.87, 1.18, 11.72], [12.58, 7.02, 6.46], [5.63, 4.45, 14.14], [8.75, 6.63, 13.83], [3.49, 1.7, 9.83]], "Sn": [[2.88, 0.51, 6.08], [11.79, 10.87, 4.89], [2.0, 14.12, 0.18], [10.22, 8.41, 12.36], [7.96, 13.41, 5.27]], "Te": [[4.89, 14.32, 12.85], [1.18, 12.74, 8.4], [12.66, 13.64, 11.23], [1.58, 4.25, 4.67], [14.53, 1.01, 5.32], [6.05, 9.34, 9.36], [0.17, 11.43, 4.39], [9.47, 14.24, 9.14], [1.91, 0.31, 11.41], [3.29, 8.56, 4.03], [9.7, 8.99, 2.9], [4.03, 11.19, 10.04], [5.34, 12.14, 6.11], [4.0, 2.41, 2.32], [0.05, 7.77, 14.18], [11.83, 9.81, 14.14], [7.47, 5.6, 10.56], [5.17, 5.78, 6.65], [2.47, 6.11, 0.83], [12.34, 3.52, 3.46], [6.81, 1.24, 3.81], [13.84, 5.27, 7.9], [8.79, 10.28, 6.52], [3.11, 10.8, 14.28], [7.69, 12.03, 2.72], [3.43, 13.12, 2.56], [14.17, 12.2, 0.59], [7.54, 2.53, 14.19], [3.38, 7.47, 11.37], [1.71, 7.57, 7.57], [9.86, 10.41, 10.37], [10.5, 4.72, 14.17], [11.48, 1.21, 14.48], [14.45, 9.86, 11.09], [11.14, 13.46, 3.19], [10.15, 3.89, 9.17], [12.42, 9.35, 7.68], [11.78, 6.54, 10.94], [1.3, 2.07, 1.72], [5.62, 8.01, 1.19], [8.12, 5.25, 3.03], [13.83, 7.41, 4.17], [7.07, 10.7, 13.37], [1.84, 2.54, 8.05], [13.57, 3.25, 11.01], [5.42, 0.4, 8.63], [11.78, 12.89, 7.1], [14.38, 3.09, 13.7]]}}, "density": {"method": "The volume that VASP's r²SCAN+rVV10 gave after the learned potential's quench.", "known_error": "It was about 4% under the measured density in 32 chalcogenide glasses and films.", "g_per_cm3": 5.34}, "thermal_conductivity": {"method": "Calculated by the harmonic theory of Allen and Feldman, in r²SCAN+rVV10 without spin, by our plane-wave PAW DFT code. That relaxed the cell's atoms again at its volume, to 0.003 eV/Å, and found its force constants by perturbation theory, at 300 eV and Γ. They were interpolated to 4×4×4 wavevectors. The long-ranged forces of the Born charges are left out in this cell, where the filled and empty levels at that k-point, which may be a defect's, lie within 0.5 eV, and the levels there are smeared by 0.05 eV. A mode's diffusivity sums its couplings to the others by the heat flux, and we gave that sum's delta function a Gaussian's standard deviation of 0.34 meV, which is four spacings of the lower half of the modes. The modes have Bose–Einstein statistics, and the structure is frozen at every temperature. Anharmonicity, the long free paths of sound waves, any electrons' heat and a film's interfaces are left out.", "known_error": "It usually reads low, and it failed its check on changes. For about 35 chalcogenide glasses and films at room temperature, it gave a median of about 0.75 of the measured value, and 0.6 to 1.15 for eight in ten. Most bulk selenides read about 0.7, as did Ge₂Sb₂Te₅, the best-measured film, while one laboratory's films and two Te-rich glasses mostly read high. It followed the changes among bulk Ge–Ga–Se glasses, but among like tellurides it did worse than assuming none. Other temperatures are unchecked, and many such glasses soften or crystallise below 600 K.", "at_300_k_w_per_m_k": 0.131, "along_x_y_and_z_at_300_k_w_per_m_k": [0.142, 0.129, 0.122], "by_temperature_w_per_m_k": {"100 K": 0.123, "150 K": 0.128, "200 K": 0.13, "250 K": 0.131, "300 K": 0.131, "400 K": 0.132, "500 K": 0.132, "600 K": 0.132}}, "run_times": ["r²SCAN+rVV10 relaxation, perturbation theory and Allen–Feldman sums in our DFT code (96 atoms): 927 s on 16 vCPUs (AMD EPYC)."]}